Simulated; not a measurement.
{"formula": "Cu4Au3Al", "space_group": "P4/mmm", "property": "relaxed structure and formation energy", "method": {"name": "r²SCAN", "program": "dft", "known_error": "On alloys and other crystals with few anions or none in our tests, it missed measured formation enthalpies by 0.05 eV per atom and volumes by 1.5% on average. Its competing phases and elements may have used any of our builds. Put on one zero, their energies agreed within 0.13 meV per atom in nine of ten, but about one magnetic run in fifty ended in another state."}, "notes": ["A learned potential took the relaxation's first steps, and DFT finished it. No distortion of lower symmetry was looked for, except any that an order of spins or orbitals brings, so the crystal may be unstable against one.", "The values with spin–orbit coupling rest on a further run, with no atom moved. All the others leave it out.", "The hull is built from a list of measured and predicted phases of these elements, in the same method. Most of those were relaxed by a learned potential and then loosely by DFT, which in a few left the potential's cell as it was.", "In our tests the cohesive energies of 22 transition metals missed by 0.4 eV per atom on average, and a compound carries its elements' errors in proportion.", "The states at the Fermi level are averaged over about 0.1 eV.", "A label such as Cu1 counts that element's sites, in the structure's order.", "The formation energy is relative to fcc Cu, fcc Au and fcc Al."], "structure": {"cell": {"a": 3.138, "c": 11.435}, "sites": [["Cu", "2g", 0, 0, 0.1286], ["Cu", "2g", 0, 0, 0.3888], ["Au", "1c", 0.5, 0.5, 0], ["Au", "2h", 0.5, 0.5, 0.2584], ["Al", "1d", 0.5, 0.5, 0.5]], "relaxed_in": "r²SCAN", "before_relaxation": {"source": "a calculated one from the Alexandria database", "space_group": "P4/mmm", "cell": {"a": 3.213, "c": 11.334}, "sites": [["Cu", "2g", 0, 0, 0.1286], ["Cu", "2g", 0, 0, 0.3877], ["Au", "1c", 0.5, 0.5, 0], ["Au", "2h", 0.5, 0.5, 0.2587], ["Al", "1d", 0.5, 0.5, 0.5]]}}, "values": {"formation_energy_eV_per_atom": -0.121, "energy_above_hull_meV_per_atom": 30, "cohesive_energy_eV_per_atom": 3.8, "band_gap_eV": 0.0, "states_at_fermi_level_per_eV_per_atom": 0.27, "unenhanced_sommerfeld_coefficient_mJ_per_K2_per_mol_of_atoms": 0.65, "density_g_per_cm3": 12.86, "volume_Å3_per_atom": 14.08, "magnetic_order": "none", "formation_energy_with_spin_orbit_eV_per_atom": -0.131, "band_gap_with_spin_orbit_eV": 0.0, "states_at_fermi_level_with_spin_orbit_per_eV_per_atom": 0.28, "dimensions_of_bonding": 3, "is_polar": false, "nearest_neighbours_Å": {"Cu–Cu": 2.54, "Cu–Al": 2.56, "Cu–Au": 2.66}, "neighbours": {"Cu1": "8 Au (4 at 2.66 and 4 at 2.67 Å) and 6 Cu (1 at 2.94, 1 at 2.98 and 4 at 3.14 Å)", "Cu2": "2 Cu at 2.54 and 2.98 Å, 4 Al at 2.56 Å and 4 Au at 2.67 Å", "Au1": "8 Cu at 2.66 Å and 6 Au (2 at 2.96 and 4 at 3.14 Å)", "Au2": "8 Cu at 2.67 Å, 1 Al at 2.76 Å and 5 Au (1 at 2.96 and 4 at 3.14 Å)", "Al": "8 Cu at 2.56 Å and 2 Au at 2.76 Å"}, "shortest_distances_of_other_pairs_Å": {"Al–Al": 3.14}, "lowest_mixture_of_other_formulas": [{"formula": "Cu3Au4Al", "space_group": "I4/mmm", "share_of_atoms": 0.5, "formation_energy_eV_per_atom": -0.16, "structure_is_from": "Alexandria"}, {"formula": "Cu3Au", "space_group": "Pm-3m", "share_of_atoms": 0.25, "formation_energy_eV_per_atom": -0.041, "structure_is_from": "the Materials Project"}, {"formula": "Cu2AuAl", "space_group": "Pmmn", "share_of_atoms": 0.25, "formation_energy_eV_per_atom": -0.245, "structure_is_by_analogy": true}], "energy_above_that_mixture_meV_per_atom": 30}, "notes_on_the_results": {"notes": ["Another structure of this formula, one from Alexandria in space group Immm, lies 16 meV per atom below the crystal. That structure has a formation energy of −0.137 eV per atom and 14.1 Å³ per atom, and is listed with 8 atoms in its primitive cell. On its own mesh of k-points, that structure's gap is zero in r²SCAN.", "No lower state came from starting with parallel spins."]}, "run_times": {"relaxation_and_ground_state": ["The learned potential PET-MAD, first guess at the structure, which DFT may not use (8 atoms): 14 s on 4 vCPUs (Intel Xeon).", "r²SCAN single point, 5 runs (8 atoms): from 8 s (363 k-points, light settings) to 14 s (726 k-points) on 4 vCPUs (AMD EPYC), summing to 58 s.", "r²SCAN relaxation (8 atoms, 324 k-points, 6 steps): 17 s on 4 vCPUs (AMD EPYC).", "r²SCAN relaxation (8 atoms, 726 k-points, 5 steps): 10 s on 16 vCPUs (AMD EPYC).", "r²SCAN single point with band energies (8 atoms, 392 k-points, bands at 196 k-points): 19 s on 4 vCPUs (AMD EPYC).", "r²SCAN single point with density of states (8 atoms, 243 k-points, 1,944-point k-mesh for the density of states): 19 s on 4 vCPUs (AMD EPYC).", "r²SCAN+SOC single point with density of states (8 atoms, 243 k-points, 1,944-point k-mesh for the density of states): 20 s on 16 vCPUs (AMD EPYC).", "Together these used 16 vCPU-minutes."]}}